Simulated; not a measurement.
{"material": "amorphous Nb₀.₈Hf₀.₂O₂.₀₆N₀.₂₃ on GaN", "family": "amorphous insulators on GaN and silicon carbide", "design": {"channel": "GaN", "host": "Nb", "guest": "Hf", "share": 0.2, "nitrogen": 0.1}, "what": "one periodic stack of amorphous Nb₀.₈Hf₀.₂O₂.₀₆N₀.₂₃ and GaN(0001), with two interfaces", "formula": "Ga120Hf6Nb24H18N128O69", "method": "Quenched from the melt with the learned potential PET-MAD, and partly relaxed in r²SCAN with the channel's inner planes held. The barriers use this stack's line-up, HSE06 edges for the channel, and dielectric-dependent PBE0 edges for the vibrating glass. The channel is two mirrored halves, whose backs are capped with hydrogen and face each other across a gap.", "check_against_measurements": {"summary": "Barriers for holes were compared with 18 photoemission values from three groups, mostly of simple oxides on GaN. A change of insulator within one group's values was 0.63 eV off, against 1.03 eV for predicting no change, but among the metal oxides alone it was hardly better than predicting no change. Barriers for electrons failed the same check (1.6 eV off, no better than no change), and oxynitrides, the interface's own dipole and the other properties are unchecked.", "properties": {"barrier for holes": {"bar": "missed, with an error in a change of 0.63 eV, where 0.5 was allowed and predicting no change gives 1.03", "least_change_taken_as_resolved": "0.65 eV"}}, "failed": {"barrier for electrons": "an error in a change of 1.63 eV, against a bar of 0.50 and 1.60 for predicting no change"}}, "known_limit": "Against 12 measured cases on GaN and SiC, ten of this method's conduction edges were within about 0.8 eV, as often high as low. MgO's was about 3 eV too low, and that of an oxide of Al and Ti 1.5 eV too high. So a change in the barrier for electrons between insulators was no better than predicting none.", "caveats": ["By our own rule, a cell is partly crystallised if its cations' strongest Bragg peak is over half a perfect crystal's. Glassy ones have 0.15 to 0.4 of it, and some lie between.", "The hybrid's gaps of these glasses can miss those of real films by about 2 eV either way. Silica's is 9.9 eV against a measured 8.9 (Afanas'ev and Stesmans, 2000), and MgO's barriers on GaN are 2.3 eV for holes and 0.1 for electrons, against a measured 1.2 and 2.8 (Supardan and colleagues, 2019)."], "quench_ps": 13.8, "partly_crystallised": false, "strongest_bragg_peak_of_the_cations": 0.405, "barriers_ev": {"electrons": 0.394, "holes": 0.736}, "r2scan_gap_at_one_k_point_ev": 2.385, "largest_force_left_ev_angstrom": 0.045, "structure_from_learned_potential": {"lattice_angstrom": [[9.567, 5.524, 0.0], [-9.567, 5.524, 0.0], [0.0, 0.0, 48.51]], "sites_fractional": [["Ga", 0.004, 0.5028, 0.5773], ["Ga", 0.166, 0.8374, 0.5775], ["Ga", 0.9987, 0.002, 0.578], ["Ga", 0.1676, 0.3336, 0.5777], ["Ga", 0.3391, 0.6676, 0.5786], ["Ga", 0.3331, 0.167, 0.5784], ["Ga", 0.5022, 0.5007, 0.58], ["Ga", 0.6688, 0.8356, 0.5774], ["Ga", 0.5009, 0.0033, 0.5779], ["Ga", 0.6661, 0.3306, 0.579], ["Ga", 0.8341, 0.6639, 0.5784], ["Ga", 0.8345, 0.1678, 0.5774], ["N", 0.1725, 0.6715, 0.5654], ["N", 0.3328, 0.0012, 0.5646], ["N", 0.1675, 0.168, 0.5649], ["N", 0.3366, 0.4993, 0.5652], ["N", 0.5014, 0.8358, 0.5653], ["N", 0.5001, 0.3343, 0.5658], ["N", 0.6683, 0.6669, 0.5657], ["N", 0.8329, 0.0005, 0.5646], ["N", 0.6689, 0.168, 0.5648], ["N", 0.8341, 0.497, 0.5651], ["N", 0.9962, 0.8333, 0.5648], ["N", 0.0018, 0.3357, 0.5647], ["Ga", 0.1679, 0.6676, 0.525], ["Ga", 0.3333, 0.0003, 0.5247], ["Ga", 0.1671, 0.1669, 0.5249], ["Ga", 0.3342, 0.4997, 0.5251], ["Ga", 0.4999, 0.8338, 0.5249], ["Ga", 0.4999, 0.3337, 0.5254], ["Ga", 0.6668, 0.6662, 0.5252], ["Ga", 0.8334, 1.0, 0.5246], ["Ga", 0.6671, 0.1672, 0.5248], ["Ga", 0.8331, 0.4992, 0.5249], ["Ga", 0.9991, 0.8332, 0.5248], ["Ga", 0.0003, 0.3337, 0.5246], ["N", 0.0, 0.5, 0.5117], ["N", 0.1667, 0.8333, 0.5117], ["N", 0.0, 0.0, 0.5117], ["N", 0.1667, 0.3333, 0.5117], ["N", 0.3333, 0.6667, 0.5117], ["N", 0.3333, 0.1667, 0.5117], ["N", 0.5, 0.5, 0.5117], ["N", 0.6667, 0.8333, 0.5117], ["N", 0.5, 0.0, 0.5117], ["N", 0.6667, 0.3333, 0.5117], ["N", 0.8333, 0.6667, 0.5117], ["N", 0.8333, 0.1667, 0.5117], ["Ga", 0.0, 0.5, 0.4713], ["Ga", 0.1667, 0.8333, 0.4713], ["Ga", 0.0, 0.0, 0.4713], ["Ga", 0.1667, 0.3333, 0.4713], ["Ga", 0.3333, 0.6667, 0.4713], ["Ga", 0.3333, 0.1667, 0.4713], ["Ga", 0.5, 0.5, 0.4713], ["Ga", 0.6667, 0.8333, 0.4713], ["Ga", 0.5, 0.0, 0.4713], ["Ga", 0.6667, 0.3333, 0.4713], ["Ga", 0.8333, 0.6667, 0.4713], ["Ga", 0.8333, 0.1667, 0.4713], ["N", 0.1667, 0.6667, 0.4581], ["N", 0.3333, 1.0, 0.4581], ["N", 0.1667, 0.1667, 0.4581], ["N", 0.3333, 0.5, 0.4581], ["N", 0.5, 0.8333, 0.4581], ["N", 0.5, 0.3333, 0.4581], ["N", 0.6667, 0.6667, 0.4581], ["N", 0.8333, 1.0, 0.4581], ["N", 0.6667, 0.1667, 0.4581], ["N", 0.8333, 0.5, 0.4581], ["N", 0.0, 0.8333, 0.4581], ["N", 1.0, 0.3333, 0.4581], ["Ga", 0.1667, 0.6667, 0.4178], ["Ga", 0.3333, 1.0, 0.4178], ["Ga", 0.1667, 0.1667, 0.4178], ["Ga", 0.3333, 0.5, 0.4178], ["Ga", 0.5, 0.8333, 0.4178], ["Ga", 0.5, 0.3333, 0.4178], ["Ga", 0.6667, 0.6667, 0.4178], ["Ga", 0.8333, 1.0, 0.4178], ["Ga", 0.6667, 0.1667, 0.4178], ["Ga", 0.8333, 0.5, 0.4178], ["Ga", 0.0, 0.8333, 0.4178], ["Ga", 1.0, 0.3333, 0.4178], ["N", 0.0, 0.5, 0.4046], ["N", 0.1667, 0.8333, 0.4046], ["N", 0.0, 0.0, 0.4046], ["N", 0.1667, 0.3333, 0.4046], ["N", 0.3333, 0.6667, 0.4046], ["N", 0.3333, 0.1667, 0.4046], ["N", 0.5, 0.5, 0.4046], ["N", 0.6667, 0.8333, 0.4046], ["N", 0.5, 0.0, 0.4046], ["N", 0.6667, 0.3333, 0.4046], ["N", 0.8333, 0.6667, 0.4046], ["N", 0.8333, 0.1667, 0.4046], ["Ga", 0.0, 0.5, 0.3642], ["Ga", 0.1667, 0.8333, 0.3642], ["Ga", 0.0, 0.0, 0.3642], ["Ga", 0.1667, 0.3333, 0.3642], ["Ga", 0.3333, 0.6667, 0.3642], ["Ga", 0.3333, 0.1667, 0.3642], ["Ga", 0.5, 0.5, 0.3642], ["Ga", 0.6667, 0.8333, 0.3642], ["Ga", 0.5, 0.0, 0.3642], ["Ga", 0.6667, 0.3333, 0.3642], ["Ga", 0.8333, 0.6667, 0.3642], ["Ga", 0.8333, 0.1667, 0.3642], ["N", 0.1667, 0.6667, 0.351], ["N", 0.3333, 1.0, 0.351], ["N", 0.1667, 0.1667, 0.351], ["N", 0.3333, 0.5, 0.351], ["N", 0.5, 0.8333, 0.351], ["N", 0.5, 0.3333, 0.351], ["N", 0.6667, 0.6667, 0.351], ["N", 0.8333, 1.0, 0.351], ["N", 0.6667, 0.1667, 0.351], ["N", 0.8333, 0.5, 0.351], ["N", 0.0, 0.8333, 0.351], ["N", 1.0, 0.3333, 0.351], ["H", 0.3333, 1.0, 0.33], ["H", 0.1667, 0.1667, 0.33], ["H", 0.3333, 0.5, 0.33], ["H", 0.5, 0.8333, 0.33], ["H", 0.6667, 0.6667, 0.33], ["H", 0.6667, 0.1667, 0.33], ["H", 0.8333, 0.5, 0.33], ["H", 0.0, 0.8333, 0.33], ["H", 1.0, 0.3333, 0.33], ["Ga", 0.999, 0.504, 0.001], ["Ga", 0.1682, 0.8395, 0.9981], ["Ga", 0.0037, 0.0026, 0.0011], ["Ga", 0.1642, 0.3318, 0.0017], ["Ga", 0.3337, 0.6697, 0.0003], ["Ga", 0.3349, 0.1758, 0.9999], ["Ga", 0.5039, 0.503, 0.0032], ["Ga", 0.6647, 0.8324, 0.9961], ["Ga", 0.4993, 0.0049, 0.9991], ["Ga", 0.6696, 0.3395, 0.0011], ["Ga", 0.8369, 0.6747, 0.999], ["Ga", 0.8376, 0.1672, 0.9988], ["N", 0.1667, 0.6734, 0.013], ["N", 0.3343, 0.0054, 0.0121], ["N", 0.1678, 0.1694, 0.0144], ["N", 0.3333, 0.5002, 0.0137], ["N", 0.5018, 0.8386, 0.0117], ["N", 0.503, 0.3344, 0.0146], ["N", 0.6708, 0.6736, 0.0131], ["N", 0.8321, 0.9985, 0.012], ["N", 0.6699, 0.1685, 0.0123], ["N", 0.8342, 0.5074, 0.0131], ["N", 0.0039, 0.8372, 0.0135], ["N", 0.9978, 0.3345, 0.0138], ["Ga", 0.1668, 0.6683, 0.0532], ["Ga", 0.3332, 0.0003, 0.0528], ["Ga", 0.1671, 0.1669, 0.0541], ["Ga", 0.333, 0.4999, 0.0539], ["Ga", 0.5011, 0.8343, 0.0526], ["Ga", 0.5002, 0.3327, 0.0542], ["Ga", 0.6686, 0.669, 0.0532], ["Ga", 0.8325, 0.9993, 0.0527], ["Ga", 0.6673, 0.1665, 0.053], ["Ga", 0.8336, 0.5016, 0.0534], ["Ga", 0.001, 0.8336, 0.0534], ["Ga", 0.9991, 0.333, 0.0537], ["N", 0.0, 0.5, 0.0667], ["N", 0.1667, 0.8333, 0.0667], ["N", 0.0, 0.0, 0.0667], ["N", 0.1667, 0.3333, 0.0667], ["N", 0.3333, 0.6667, 0.0667], ["N", 0.3333, 0.1667, 0.0667], ["N", 0.5, 0.5, 0.0667], ["N", 0.6667, 0.8333, 0.0667], ["N", 0.5, 0.0, 0.0667], ["N", 0.6667, 0.3333, 0.0667], ["N", 0.8333, 0.6667, 0.0667], ["N", 0.8333, 0.1667, 0.0667], ["Ga", 0.0, 0.5, 0.1071], ["Ga", 0.1667, 0.8333, 0.1071], ["Ga", 0.0, 0.0, 0.1071], ["Ga", 0.1667, 0.3333, 0.1071], ["Ga", 0.3333, 0.6667, 0.1071], ["Ga", 0.3333, 0.1667, 0.1071], ["Ga", 0.5, 0.5, 0.1071], ["Ga", 0.6667, 0.8333, 0.1071], ["Ga", 0.5, 0.0, 0.1071], ["Ga", 0.6667, 0.3333, 0.1071], ["Ga", 0.8333, 0.6667, 0.1071], ["Ga", 0.8333, 0.1667, 0.1071], ["N", 0.1667, 0.6667, 0.1203], ["N", 0.3333, 1.0, 0.1203], ["N", 0.1667, 0.1667, 0.1203], ["N", 0.3333, 0.5, 0.1203], ["N", 0.5, 0.8333, 0.1203], ["N", 0.5, 0.3333, 0.1203], ["N", 0.6667, 0.6667, 0.1203], ["N", 0.8333, 1.0, 0.1203], ["N", 0.6667, 0.1667, 0.1203], ["N", 0.8333, 0.5, 0.1203], ["N", 0.0, 0.8333, 0.1203], ["N", 1.0, 0.3333, 0.1203], ["Ga", 0.1667, 0.6667, 0.1606], ["Ga", 0.3333, 1.0, 0.1606], ["Ga", 0.1667, 0.1667, 0.1606], ["Ga", 0.3333, 0.5, 0.1606], ["Ga", 0.5, 0.8333, 0.1606], ["Ga", 0.5, 0.3333, 0.1606], ["Ga", 0.6667, 0.6667, 0.1606], ["Ga", 0.8333, 1.0, 0.1606], ["Ga", 0.6667, 0.1667, 0.1606], ["Ga", 0.8333, 0.5, 0.1606], ["Ga", 0.0, 0.8333, 0.1606], ["Ga", 1.0, 0.3333, 0.1606], ["N", 0.0, 0.5, 0.1738], ["N", 0.1667, 0.8333, 0.1738], ["N", 0.0, 0.0, 0.1738], ["N", 0.1667, 0.3333, 0.1738], ["N", 0.3333, 0.6667, 0.1738], ["N", 0.3333, 0.1667, 0.1738], ["N", 0.5, 0.5, 0.1738], ["N", 0.6667, 0.8333, 0.1738], ["N", 0.5, 0.0, 0.1738], ["N", 0.6667, 0.3333, 0.1738], ["N", 0.8333, 0.6667, 0.1738], ["N", 0.8333, 0.1667, 0.1738], ["Ga", 0.0, 0.5, 0.2142], ["Ga", 0.1667, 0.8333, 0.2142], ["Ga", 0.0, 0.0, 0.2142], ["Ga", 0.1667, 0.3333, 0.2142], ["Ga", 0.3333, 0.6667, 0.2142], ["Ga", 0.3333, 0.1667, 0.2142], ["Ga", 0.5, 0.5, 0.2142], ["Ga", 0.6667, 0.8333, 0.2142], ["Ga", 0.5, 0.0, 0.2142], ["Ga", 0.6667, 0.3333, 0.2142], ["Ga", 0.8333, 0.6667, 0.2142], ["Ga", 0.8333, 0.1667, 0.2142], ["N", 0.1667, 0.6667, 0.2274], ["N", 0.3333, 1.0, 0.2274], ["N", 0.1667, 0.1667, 0.2274], ["N", 0.3333, 0.5, 0.2274], ["N", 0.5, 0.8333, 0.2274], ["N", 0.5, 0.3333, 0.2274], ["N", 0.6667, 0.6667, 0.2274], ["N", 0.8333, 1.0, 0.2274], ["N", 0.6667, 0.1667, 0.2274], ["N", 0.8333, 0.5, 0.2274], ["N", 0.0, 0.8333, 0.2274], ["N", 1.0, 0.3333, 0.2274], ["H", 0.3333, 1.0, 0.2484], ["H", 0.1667, 0.1667, 0.2484], ["H", 0.3333, 0.5, 0.2484], ["H", 0.5, 0.8333, 0.2484], ["H", 0.6667, 0.6667, 0.2484], ["H", 0.6667, 0.1667, 0.2484], ["H", 0.8333, 0.5, 0.2484], ["H", 0.0, 0.8333, 0.2484], ["H", 1.0, 0.3333, 0.2484], ["O", 0.1347, 0.5423, 0.9085], ["O", 0.4146, 0.642, 0.8779], ["Nb", 0.6605, 0.405, 0.7759], ["O", 0.1091, 0.2741, 0.7041], ["O", 0.5506, 0.7459, 0.7693], ["O", 0.032, 0.0216, 0.9632], ["O", 0.5024, 0.0468, 0.9598], ["O", 0.4177, 0.0013, 0.9038], ["Nb", 0.6845, 0.1871, 0.9452], ["O", 0.5384, 0.3142, 0.6633], ["O", 0.6407, 0.3214, 0.6168], ["O", 0.5693, 0.5716, 0.9146], ["O", 0.4722, 0.8959, 0.8546], ["Nb", 0.1872, 0.5155, 0.6363], ["O", 0.3711, 0.6523, 0.7197], ["O", 0.8948, 0.664, 0.716], ["O", 0.4995, 0.0321, 0.6147], ["O", 0.8923, 0.4778, 0.8656], ["N", 0.302, 0.6349, 0.963], ["N", 0.0534, 0.2386, 0.9055], ["O", 0.4903, 0.7883, 0.6663], ["O", 0.0019, 0.487, 0.9634], ["O", 0.696, 0.3387, 0.963], ["Nb", 0.9756, 0.181, 0.6425], ["Nb", 0.3343, 0.7005, 0.8518], ["O", 0.5472, 0.5817, 0.832], ["N", 0.139, 0.1582, 0.7566], ["N", 0.3044, 0.0002, 0.6589], ["O", 0.7442, 0.1843, 0.8583], ["O", 0.5857, 0.9548, 0.7214], ["Nb", 0.0456, 0.6087, 0.8837], ["O", 0.7008, 0.7437, 0.8782], ["O", 0.6708, 0.6595, 0.662], ["Nb", 0.5673, 0.0417, 0.8809], ["O", 0.6542, 0.4616, 0.8671], ["O", 0.8365, 0.6248, 0.6159], ["O", 0.6828, 0.7544, 0.7144], ["O", 0.1493, 0.3447, 0.6159], ["O", 0.012, 0.034, 0.6155], ["Hf", 0.6681, 0.4838, 0.6424], ["O", 0.13, 0.8466, 0.6146], ["O", 0.1768, 0.8808, 0.9593], ["O", 0.8337, 0.0744, 0.6705], ["O", 0.8844, 0.9249, 0.9221], ["Nb", 0.3203, 0.3064, 0.7584], ["O", 0.0242, 0.3523, 0.658], ["Nb", 0.6968, 0.3198, 0.8507], ["O", 0.6903, 0.2172, 0.9089], ["Nb", 0.5671, 0.5645, 0.8714], ["O", 0.3415, 0.2093, 0.9625], ["O", 0.9684, 0.9505, 0.7081], ["O", 0.4585, 0.264, 0.9173], ["O", 0.1819, 0.7405, 0.8604], ["O", 0.5331, 0.5237, 0.6186], ["Hf", 0.011, 0.6803, 0.6399], ["O", 0.6489, 0.814, 0.9587], ["N", 0.5578, 0.0591, 0.6708], ["N", 0.3558, 0.636, 0.6173], ["O", 0.8531, 0.5452, 0.668], ["Nb", 0.4443, 0.4036, 0.9351], ["O", 0.3039, 0.8579, 0.708], ["O", 0.7001, 0.3538, 0.811], ["O", 0.5223, 0.1844, 0.8601], ["O", 0.2991, 0.5081, 0.6686], ["O", 0.1629, 0.4968, 0.8588], ["Nb", 0.481, 0.5974, 0.7975], ["O", 0.0427, 0.5367, 0.6156], ["Nb", 0.7113, 0.0995, 0.695], ["O", 0.4811, 0.2729, 0.7637], ["O", 0.8477, 0.1128, 0.73], ["Nb", 0.0109, 0.85, 0.9361], ["Hf", 0.892, 0.4875, 0.7101], ["O", 0.1248, 0.3068, 0.9632], ["Nb", 0.5503, 0.778, 0.7314], ["N", 0.3342, 0.4287, 0.787], ["Hf", 0.6753, 0.8035, 0.9191], ["Nb", 0.157, 0.0209, 0.6402], ["Nb", 0.3579, 0.8678, 0.6747], ["Nb", 0.2084, 0.4036, 0.8872], ["O", 0.6362, 0.946, 0.9035], ["O", 0.5339, 0.4904, 0.9667], ["O", 0.0004, 0.8396, 0.6598], ["Nb", 0.1576, 0.4934, 0.9469], ["O", 0.8835, 0.7232, 0.9619], ["O", 0.771, 0.285, 0.6996], ["O", 0.1884, 0.6866, 0.6577], ["O", 0.3722, 0.6731, 0.8157], ["O", 0.9975, 0.7125, 0.9079], ["Hf", 0.8466, 0.7647, 0.6907], ["Nb", 0.0111, 0.114, 0.7261], ["O", 0.8551, 0.1692, 0.6149], ["O", 0.7882, 0.4322, 0.7484], ["Nb", 0.9854, 0.1375, 0.9387], ["O", 0.2985, 0.4422, 0.9244], ["N", 0.8358, 0.1541, 0.9572], ["Nb", 0.4895, 0.1437, 0.6435], ["O", 0.3515, 0.384, 0.8738], ["O", 0.1227, 0.1435, 0.6597], ["O", 0.3184, 0.1509, 0.6168], ["O", 0.6572, 0.8293, 0.6161], ["Hf", 0.3373, 0.0654, 0.9346], ["O", 0.6369, 0.5548, 0.7806], ["Nb", 0.2297, 0.471, 0.7045], ["O", 0.3448, 0.4132, 0.7269], ["O", 0.0812, 0.5067, 0.7121], ["O", 0.1584, 0.0087, 0.9168], ["Nb", 0.5375, 0.697, 0.6399]]}, "structure_after_r2scan": {"lattice_angstrom": [[9.567, 5.524, 0.0], [-9.567, 5.524, 0.0], [0.0, 0.0, 48.51]], "sites_fractional": [["Ga", 0.0015, 0.5001, 0.5773], ["Ga", 0.1636, 0.8347, 0.5778], ["Ga", 0.9967, 0.9996, 0.5782], ["Ga", 0.1655, 0.3316, 0.5779], ["Ga", 0.3364, 0.6649, 0.5788], ["Ga", 0.3308, 0.1642, 0.579], ["Ga", 0.4998, 0.4984, 0.5798], ["Ga", 0.6665, 0.8333, 0.5776], ["Ga", 0.4988, 0.0008, 0.5783], ["Ga", 0.6639, 0.3282, 0.5791], ["Ga", 0.8317, 0.6614, 0.5785], ["Ga", 0.8327, 0.1656, 0.5776], ["N", 0.1701, 0.6691, 0.5655], ["N", 0.3309, 0.9991, 0.5649], ["N", 0.1658, 0.1659, 0.5652], ["N", 0.3343, 0.4971, 0.5652], ["N", 0.4994, 0.8336, 0.5655], ["N", 0.4978, 0.3317, 0.566], ["N", 0.6663, 0.665, 0.5657], ["N", 0.831, 0.9984, 0.5647], ["N", 0.6668, 0.1656, 0.565], ["N", 0.8321, 0.4949, 0.5652], ["N", 0.9943, 0.8312, 0.5649], ["N", 0.9999, 0.3335, 0.5647], ["Ga", 0.1677, 0.6675, 0.5251], ["Ga", 0.333, 0.0001, 0.5249], ["Ga", 0.167, 0.1668, 0.525], ["Ga", 0.3338, 0.4995, 0.5251], ["Ga", 0.4997, 0.8335, 0.5251], ["Ga", 0.4995, 0.3333, 0.5255], ["Ga", 0.6666, 0.6662, 0.5252], ["Ga", 0.8331, 0.9997, 0.5247], ["Ga", 0.6668, 0.1669, 0.525], ["Ga", 0.8329, 0.499, 0.525], ["Ga", 0.9988, 0.833, 0.5249], ["Ga", 0.0001, 0.3334, 0.5247], ["N", 0.0, 0.5, 0.5117], ["N", 0.1667, 0.8333, 0.5117], ["N", 0.0, 0.0, 0.5117], ["N", 0.1667, 0.3333, 0.5117], ["N", 0.3333, 0.6667, 0.5117], ["N", 0.3333, 0.1667, 0.5117], ["N", 0.5, 0.5, 0.5117], ["N", 0.6667, 0.8333, 0.5117], ["N", 0.5, 0.0, 0.5117], ["N", 0.6667, 0.3333, 0.5117], ["N", 0.8333, 0.6667, 0.5117], ["N", 0.8333, 0.1667, 0.5117], ["Ga", 0.0, 0.5, 0.4713], ["Ga", 0.1667, 0.8333, 0.4713], ["Ga", 0.0, 0.0, 0.4713], ["Ga", 0.1667, 0.3333, 0.4713], ["Ga", 0.3333, 0.6667, 0.4713], ["Ga", 0.3333, 0.1667, 0.4713], ["Ga", 0.5, 0.5, 0.4713], ["Ga", 0.6667, 0.8333, 0.4713], ["Ga", 0.5, 0.0, 0.4713], ["Ga", 0.6667, 0.3333, 0.4713], ["Ga", 0.8333, 0.6667, 0.4713], ["Ga", 0.8333, 0.1667, 0.4713], ["N", 0.1667, 0.6667, 0.4581], ["N", 0.3333, 1.0, 0.4581], ["N", 0.1667, 0.1667, 0.4581], ["N", 0.3333, 0.5, 0.4581], ["N", 0.5, 0.8333, 0.4581], ["N", 0.5, 0.3333, 0.4581], ["N", 0.6667, 0.6667, 0.4581], ["N", 0.8333, 1.0, 0.4581], ["N", 0.6667, 0.1667, 0.4581], ["N", 0.8333, 0.5, 0.4581], ["N", 0.0, 0.8333, 0.4581], ["N", 1.0, 0.3333, 0.4581], ["Ga", 0.1667, 0.6667, 0.4178], ["Ga", 0.3333, 1.0, 0.4178], ["Ga", 0.1667, 0.1667, 0.4178], ["Ga", 0.3333, 0.5, 0.4178], ["Ga", 0.5, 0.8333, 0.4178], ["Ga", 0.5, 0.3333, 0.4178], ["Ga", 0.6667, 0.6667, 0.4178], ["Ga", 0.8333, 1.0, 0.4178], ["Ga", 0.6667, 0.1667, 0.4178], ["Ga", 0.8333, 0.5, 0.4178], ["Ga", 0.0, 0.8333, 0.4178], ["Ga", 1.0, 0.3333, 0.4178], ["N", 0.0, 0.5, 0.4046], ["N", 0.1667, 0.8333, 0.4046], ["N", 0.0, 0.0, 0.4046], ["N", 0.1667, 0.3333, 0.4046], ["N", 0.3333, 0.6667, 0.4046], ["N", 0.3333, 0.1667, 0.4046], ["N", 0.5, 0.5, 0.4046], ["N", 0.6667, 0.8333, 0.4046], ["N", 0.5, 0.0, 0.4046], ["N", 0.6667, 0.3333, 0.4046], ["N", 0.8333, 0.6667, 0.4046], ["N", 0.8333, 0.1667, 0.4046], ["Ga", 0.0, 0.5, 0.3642], ["Ga", 0.1667, 0.8333, 0.3642], ["Ga", 0.0, 0.0, 0.3642], ["Ga", 0.1667, 0.3333, 0.3642], ["Ga", 0.3333, 0.6667, 0.3642], ["Ga", 0.3333, 0.1667, 0.3642], ["Ga", 0.5, 0.5, 0.3642], ["Ga", 0.6667, 0.8333, 0.3642], ["Ga", 0.5, 0.0, 0.3642], ["Ga", 0.6667, 0.3333, 0.3642], ["Ga", 0.8333, 0.6667, 0.3642], ["Ga", 0.8333, 0.1667, 0.3642], ["N", 0.1667, 0.6667, 0.351], ["N", 0.3333, 1.0, 0.351], ["N", 0.1667, 0.1667, 0.351], ["N", 0.3333, 0.5, 0.351], ["N", 0.5, 0.8333, 0.351], ["N", 0.5, 0.3333, 0.351], ["N", 0.6667, 0.6667, 0.351], ["N", 0.8333, 1.0, 0.351], ["N", 0.6667, 0.1667, 0.351], ["N", 0.8333, 0.5, 0.351], ["N", 0.0, 0.8333, 0.351], ["N", 1.0, 0.3333, 0.351], ["H", 0.3333, 1.0, 0.33], ["H", 0.1667, 0.1667, 0.33], ["H", 0.3333, 0.5, 0.33], ["H", 0.5, 0.8333, 0.33], ["H", 0.6667, 0.6667, 0.33], ["H", 0.6667, 0.1667, 0.33], ["H", 0.8333, 0.5, 0.33], ["H", 0.0, 0.8333, 0.33], ["H", 1.0, 0.3333, 0.33], ["Ga", 0.9997, 0.5016, 0.0005], ["Ga", 0.1678, 0.8377, 0.9986], ["Ga", 0.0034, 0.0005, 0.0014], ["Ga", 0.163, 0.3292, 0.002], ["Ga", 0.3331, 0.6668, 0.9995], ["Ga", 0.3345, 0.1737, 0.0001], ["Ga", 0.5036, 0.5009, 0.0032], ["Ga", 0.6649, 0.8304, 0.9965], ["Ga", 0.4991, 0.0032, 0.9996], ["Ga", 0.6701, 0.3378, 0.0007], ["Ga", 0.8366, 0.6724, 0.9991], ["Ga", 0.8362, 0.1654, 0.9988], ["N", 0.1669, 0.6713, 0.0128], ["N", 0.3338, 0.0039, 0.0124], ["N", 0.1677, 0.1674, 0.0145], ["N", 0.3328, 0.4979, 0.0136], ["N", 0.5011, 0.836, 0.0116], ["N", 0.5033, 0.3324, 0.0145], ["N", 0.6706, 0.671, 0.0132], ["N", 0.8323, 0.9973, 0.0121], ["N", 0.6696, 0.1673, 0.0125], ["N", 0.8351, 0.5054, 0.0129], ["N", 0.0035, 0.8353, 0.0137], ["N", 0.9973, 0.3327, 0.0139], ["Ga", 0.1667, 0.6678, 0.053], ["Ga", 0.3331, 0.0002, 0.053], ["Ga", 0.167, 0.1667, 0.0542], ["Ga", 0.3329, 0.4998, 0.0537], ["Ga", 0.5008, 0.8339, 0.0526], ["Ga", 0.5003, 0.3325, 0.0541], ["Ga", 0.6685, 0.6687, 0.0533], ["Ga", 0.8324, 0.9992, 0.0527], ["Ga", 0.6673, 0.1665, 0.0531], ["Ga", 0.8337, 0.5013, 0.0533], ["Ga", 0.0008, 0.8333, 0.0535], ["Ga", 0.9989, 0.3328, 0.0537], ["N", 0.0, 0.5, 0.0667], ["N", 0.1667, 0.8333, 0.0667], ["N", 0.0, 0.0, 0.0667], ["N", 0.1667, 0.3333, 0.0667], ["N", 0.3333, 0.6667, 0.0667], ["N", 0.3333, 0.1667, 0.0667], ["N", 0.5, 0.5, 0.0667], ["N", 0.6667, 0.8333, 0.0667], ["N", 0.5, 0.0, 0.0667], ["N", 0.6667, 0.3333, 0.0667], ["N", 0.8333, 0.6667, 0.0667], ["N", 0.8333, 0.1667, 0.0667], ["Ga", 0.0, 0.5, 0.1071], ["Ga", 0.1667, 0.8333, 0.1071], ["Ga", 0.0, 0.0, 0.1071], ["Ga", 0.1667, 0.3333, 0.1071], ["Ga", 0.3333, 0.6667, 0.1071], ["Ga", 0.3333, 0.1667, 0.1071], ["Ga", 0.5, 0.5, 0.1071], ["Ga", 0.6667, 0.8333, 0.1071], ["Ga", 0.5, 0.0, 0.1071], ["Ga", 0.6667, 0.3333, 0.1071], ["Ga", 0.8333, 0.6667, 0.1071], ["Ga", 0.8333, 0.1667, 0.1071], ["N", 0.1667, 0.6667, 0.1203], ["N", 0.3333, 1.0, 0.1203], ["N", 0.1667, 0.1667, 0.1203], ["N", 0.3333, 0.5, 0.1203], ["N", 0.5, 0.8333, 0.1203], ["N", 0.5, 0.3333, 0.1203], ["N", 0.6667, 0.6667, 0.1203], ["N", 0.8333, 1.0, 0.1203], ["N", 0.6667, 0.1667, 0.1203], ["N", 0.8333, 0.5, 0.1203], ["N", 0.0, 0.8333, 0.1203], ["N", 1.0, 0.3333, 0.1203], ["Ga", 0.1667, 0.6667, 0.1606], ["Ga", 0.3333, 1.0, 0.1606], ["Ga", 0.1667, 0.1667, 0.1606], ["Ga", 0.3333, 0.5, 0.1606], ["Ga", 0.5, 0.8333, 0.1606], ["Ga", 0.5, 0.3333, 0.1606], ["Ga", 0.6667, 0.6667, 0.1606], ["Ga", 0.8333, 1.0, 0.1606], ["Ga", 0.6667, 0.1667, 0.1606], ["Ga", 0.8333, 0.5, 0.1606], ["Ga", 0.0, 0.8333, 0.1606], ["Ga", 1.0, 0.3333, 0.1606], ["N", 0.0, 0.5, 0.1738], ["N", 0.1667, 0.8333, 0.1738], ["N", 0.0, 0.0, 0.1738], ["N", 0.1667, 0.3333, 0.1738], ["N", 0.3333, 0.6667, 0.1738], ["N", 0.3333, 0.1667, 0.1738], ["N", 0.5, 0.5, 0.1738], ["N", 0.6667, 0.8333, 0.1738], ["N", 0.5, 0.0, 0.1738], ["N", 0.6667, 0.3333, 0.1738], ["N", 0.8333, 0.6667, 0.1738], ["N", 0.8333, 0.1667, 0.1738], ["Ga", 0.0, 0.5, 0.2142], ["Ga", 0.1667, 0.8333, 0.2142], ["Ga", 0.0, 0.0, 0.2142], ["Ga", 0.1667, 0.3333, 0.2142], ["Ga", 0.3333, 0.6667, 0.2142], ["Ga", 0.3333, 0.1667, 0.2142], ["Ga", 0.5, 0.5, 0.2142], ["Ga", 0.6667, 0.8333, 0.2142], ["Ga", 0.5, 0.0, 0.2142], ["Ga", 0.6667, 0.3333, 0.2142], ["Ga", 0.8333, 0.6667, 0.2142], ["Ga", 0.8333, 0.1667, 0.2142], ["N", 0.1667, 0.6667, 0.2274], ["N", 0.3333, 1.0, 0.2274], ["N", 0.1667, 0.1667, 0.2274], ["N", 0.3333, 0.5, 0.2274], ["N", 0.5, 0.8333, 0.2274], ["N", 0.5, 0.3333, 0.2274], ["N", 0.6667, 0.6667, 0.2274], ["N", 0.8333, 1.0, 0.2274], ["N", 0.6667, 0.1667, 0.2274], ["N", 0.8333, 0.5, 0.2274], ["N", 0.0, 0.8333, 0.2274], ["N", 1.0, 0.3333, 0.2274], ["H", 0.3333, 1.0, 0.2484], ["H", 0.1667, 0.1667, 0.2484], ["H", 0.3333, 0.5, 0.2484], ["H", 0.5, 0.8333, 0.2484], ["H", 0.6667, 0.6667, 0.2484], ["H", 0.6667, 0.1667, 0.2484], ["H", 0.8333, 0.5, 0.2484], ["H", 0.0, 0.8333, 0.2484], ["H", 1.0, 0.3333, 0.2484], ["O", 0.1374, 0.5301, 0.9071], ["O", 0.4103, 0.6197, 0.8787], ["Nb", 0.6518, 0.3826, 0.7768], ["O", 0.1031, 0.2632, 0.7035], ["O", 0.5478, 0.7288, 0.769], ["O", 0.0296, 0.0147, 0.9635], ["O", 0.501, 0.0408, 0.9608], ["O", 0.4187, 0.9874, 0.9057], ["Nb", 0.6805, 0.1822, 0.9446], ["O", 0.5303, 0.3072, 0.6632], ["O", 0.6366, 0.3163, 0.6168], ["O", 0.5707, 0.5587, 0.9151], ["O", 0.4593, 0.871, 0.8564], ["Nb", 0.1816, 0.5102, 0.6367], ["O", 0.3633, 0.6384, 0.7204], ["O", 0.887, 0.6509, 0.7177], ["O", 0.4934, 0.0247, 0.6152], ["O", 0.8884, 0.4507, 0.868], ["N", 0.3031, 0.6275, 0.9623], ["N", 0.0546, 0.2299, 0.9071], ["O", 0.4849, 0.7811, 0.6665], ["O", 0.0053, 0.4798, 0.963], ["O", 0.6961, 0.3356, 0.9627], ["Nb", 0.9724, 0.1767, 0.6425], ["Nb", 0.3268, 0.6732, 0.8517], ["O", 0.5384, 0.5619, 0.8326], ["N", 0.1317, 0.1464, 0.7549], ["N", 0.2965, 0.9931, 0.6597], ["O", 0.7323, 0.1559, 0.8581], ["O", 0.5841, 0.9411, 0.7208], ["Nb", 0.0357, 0.5923, 0.8852], ["O", 0.7018, 0.7288, 0.8785], ["O", 0.6615, 0.6506, 0.6619], ["Nb", 0.5623, 0.02, 0.8812], ["O", 0.6563, 0.4475, 0.8674], ["O", 0.8303, 0.6196, 0.6159], ["O", 0.671, 0.7312, 0.7143], ["O", 0.1458, 0.3404, 0.6161], ["O", 0.0061, 0.0273, 0.6157], ["Hf", 0.6601, 0.4768, 0.6421], ["O", 0.1245, 0.8387, 0.6149], ["O", 0.1759, 0.8743, 0.96], ["O", 0.8296, 0.0722, 0.6705], ["O", 0.8826, 0.9138, 0.9223], ["Nb", 0.3145, 0.2911, 0.7575], ["O", 0.0204, 0.348, 0.6584], ["Nb", 0.6896, 0.2974, 0.8517], ["O", 0.6946, 0.2047, 0.9081], ["Nb", 0.5683, 0.5499, 0.8714], ["O", 0.3372, 0.202, 0.9625], ["O", 0.9507, 0.9336, 0.7076], ["O", 0.4708, 0.2518, 0.9195], ["O", 0.1712, 0.7091, 0.8602], ["O", 0.5259, 0.5173, 0.6184], ["Hf", 0.0032, 0.6725, 0.64], ["O", 0.6513, 0.8068, 0.9591], ["N", 0.55, 0.052, 0.6715], ["N", 0.3497, 0.6327, 0.6175], ["O", 0.8437, 0.5455, 0.6686], ["Nb", 0.4456, 0.3897, 0.9356], ["O", 0.3023, 0.8494, 0.7083], ["O", 0.6858, 0.3277, 0.8121], ["O", 0.5161, 0.1682, 0.8623], ["O", 0.2931, 0.5023, 0.6688], ["O", 0.1703, 0.4671, 0.8568], ["Nb", 0.4791, 0.5809, 0.7973], ["O", 0.0365, 0.5299, 0.6157], ["Nb", 0.705, 0.0927, 0.695], ["O", 0.4737, 0.2556, 0.7633], ["O", 0.8425, 0.1092, 0.7299], ["Nb", 0.0091, 0.8429, 0.9362], ["Hf", 0.8854, 0.4754, 0.7123], ["O", 0.1188, 0.2976, 0.9638], ["Nb", 0.5445, 0.7633, 0.7313], ["N", 0.3314, 0.4146, 0.7866], ["Hf", 0.6731, 0.7868, 0.9198], ["Nb", 0.1497, 0.0112, 0.6407], ["Nb", 0.3509, 0.859, 0.6748], ["Nb", 0.2133, 0.3876, 0.8873], ["O", 0.6301, 0.9253, 0.9039], ["O", 0.531, 0.4834, 0.9668], ["O", 0.9953, 0.8324, 0.6601], ["Nb", 0.1602, 0.4851, 0.9461], ["O", 0.882, 0.716, 0.9621], ["O", 0.7628, 0.2789, 0.6992], ["O", 0.1789, 0.678, 0.6583], ["O", 0.3704, 0.6582, 0.8158], ["O", 0.9911, 0.7002, 0.9088], ["Hf", 0.837, 0.745, 0.6907], ["Nb", 0.0011, 0.1013, 0.7248], ["O", 0.8515, 0.1657, 0.6151], ["O", 0.7845, 0.4144, 0.75], ["Nb", 0.9807, 0.1294, 0.9397], ["O", 0.2988, 0.4277, 0.9254], ["N", 0.8295, 0.149, 0.9577], ["Nb", 0.4822, 0.1372, 0.6436], ["O", 0.3583, 0.364, 0.8768], ["O", 0.1156, 0.136, 0.6598], ["O", 0.3129, 0.1431, 0.6173], ["O", 0.6521, 0.8247, 0.6162], ["Hf", 0.3369, 0.0539, 0.9352], ["O", 0.6341, 0.5354, 0.7818], ["Nb", 0.2222, 0.4596, 0.7047], ["O", 0.3387, 0.3997, 0.7264], ["O", 0.074, 0.494, 0.7135], ["O", 0.1587, 0.9971, 0.9168], ["Nb", 0.5318, 0.6915, 0.6398]]}, "definitions": "The barrier for holes is the channel's valence edge less the insulator's, and that for electrons is the insulator's conduction edge less the channel's. By our own rule, the glass's valence edge passes over one filled level for every 20 anions, which in oxides usually puts it 0.2 to 0.7 eV under the highest, and with nitrogen can put it further. Its conduction edge passes over up to as many empty levels that are spread over fewer than ten atoms.", "run_times": ["r²SCAN and HSE06 on the channel's crystal (4 atoms): 11 s on 16 vCPUs (Intel Xeon).", "melt, quench and vibrations of the glass with PET-MAD, 6 runs (99 atoms): 2,273 to 2,550 s each on 4 vCPUs (AMD EPYC).", "r²SCAN relaxation of the glass in the DFT code, 6 runs (99 atoms): 196 to 606 s each on 16 vCPUs (AMD EPYC, Intel Xeon).", "levels of the glass in the DFT code, once with HSE06 and twice with dielectric-dependent PBE0, 6 runs (99 atoms): 346 to 867 s each on 16 vCPUs (AMD EPYC, Intel Xeon).", "melt and quench of the insulator on the channel with PET-MAD, 10 runs (275 atoms): 604 to 2,128 s each on 16 vCPUs (AMD EPYC, Intel Xeon).", "r²SCAN relaxation of the stack in the DFT code, 10 runs (365 atoms): 422 to 1,528 s each on 16 vCPUs (AMD EPYC, Intel Xeon)."]}